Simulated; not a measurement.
{"material": "a (001) superlattice of rutile TiO₂ and HfO₂, with 2 and 2 planes of cations in turn, stress-free", "wanted": "its permittivity, soft modes and gap, as a capacitor's dielectric", "series": ["a (001) superlattice of rutile TiO₂ and another oxide, with 2 and 2 planes of cations in turn, stress-free: that oxide changes", "a (hkl) superlattice of rutile TiO₂ and HfO₂, with 2 and 2 planes of cations in turn, stress-free: the layers' plane changes", "a (001) superlattice of rutile TiO₂ and HfO₂, stress-free: the number of planes of each changes"], "method": "Plane-wave PAW DFT in VASP 6.6.1 (a patched build, r10), at 0 K and without spin, in a neutral periodic cell, Ti₄Hf₄O₁₆. It has a cutoff of 600 eV, mostly the GW potentials, a correction for Pulay stress, and 16 k-points, moved a quarter of a step off Γ. The learned potential PET-MAD searched for distortions from 34 shaken starts, and PBEsol relaxed its lowest 2 minima and went on from the lowest. Each functional relaxed the atoms and the lattice itself, and went on downhill wherever a vibration at Γ was unstable, alone or with a strain, whose stiffness was taken from the learned potential. So only distortions with this cell's period were tried. Force constants are by central differences: along all 69 directions in PBEsol, and along the soft and polar ones (15 in r²SCAN+rVV10 and 23 in the LDA) in the others, with PBEsol's between the rest. Optical permittivities and Born charges are by perturbation theory, which VASP doesn't have for meta-GGAs. So each permittivity that is labelled r²SCAN+rVV10 has that functional's structure and forces, but PBEsol's optical part and Born charges on that structure. For fields of 1 MV/cm, the atoms are relaxed at fixed strain under the field's forces on their zero-field Born charges, with the symmetry that the field leaves. Gaps are on a finer mesh through Γ. A hybrid's is for the r²SCAN+rVV10 structure, as PBEsol's gap there plus the hybrid's change from it on a coarse mesh. The dielectric-dependent hybrid is PBE0 with its share of exact exchange set to 1 over PBEsol's mean optical permittivity there.", "definitions": "Permittivities are relative and at fixed strain, for one domain with classical ions at 0 K, and have no part from moving walls, hopping defects or carriers. a, b and c are the conventional axes of the ideal rutile structure, as this cell deforms them. Where it shears them, values along a, b and c are along the three perpendicular directions that lie nearest to them. A mean is a third of the trace. A numerical range is for every force constant being 0.1 eV/Å² stiffer or softer, and a permittivity is given as over a value where a direction that carries a dipole is too flat to resolve. The permittivity between two fields is the change in electric displacement over the change in field, each applied to the relaxed cell. An axis's soft mode is the lowest transverse vibration that gives at least a tenth of the ions' permittivity along it, or else the one that gives most. Where several give about a tenth, a slight change in the forces can change which that is. A negative frequency is an imaginary one. A polar distortion is one that allows a polarisation which the ions on their ideal sites wouldn't, and may be only a dopant's off-centring. Shifts are from the nearest ideal sites, less the anions' mean shift. Their polarisation has no part from the electrons, and includes that of the atoms that move around a dopant or vacancy, which isn't ferroelectricity. Space groups hold within 0.012 Å, and coordinations are Hoppe's effective ones. A cell's framework is the bonds of the cations on Ti's sites, up to 1.3 times each one's mean length. The cell counts as its phase while it keeps most of the ideal framework's bonds, gains few others, and keeps roughly its shape, so it may be tilted, distorted, or rebuilt around a dopant.", "known_errors": ["Against measurements, where the first method is judged by marks that were set beforehand. In these checks alone, a cell with any polar distortion counts as having a 1/ε of 0, since none of the measured crystals is ferroelectric.", "1/ε of rutile, anatase, SnO₂ and GeO₂ at room temperature, in r²SCAN+rVV10, PBEsol and the LDA: 7 values are off by a mean 27%, 31% and 21%, or with signs −23%, −31% and −19% (mark 20%). That misses.", "1/ε of rutile, titanates and BaZrO₃ under 50 K, in r²SCAN+rVV10, PBEsol and the LDA: 6 values are off by a mean 32%, 49% and 31%, or with signs −27%, −49% and −2.7% (mark 20%). That misses.", "1/ε between undoped oxides or their axes, in r²SCAN+rVV10, PBEsol and the LDA: 20 changes are off by 23%, 24% and 26% of their mean size (mark 50%); the sign is right in 20, 20 and 20 of 20 (mark 80%). That passes. Scored again afterwards, with each polar cell's own permittivity: 20 changes are off by 24%, 26% and 26% of their mean size; the sign is right in 20, 19 and 20 of 20.", "SrTiO₃'s permittivity between ±1 MV/cm at room temperature, from a fit that is probably extrapolated, and which of two directions in rutile a field lowers more, in r²SCAN+rVV10, PBEsol and the LDA: 1 value is off by 39%, 54% and 17%, or with signs 39%, 54% and 17% (mark 30%); the sign is right in 1, 1 and 1 of 1 (mark 100%). That misses.", "Undoped oxides' soft modes at room temperature, in r²SCAN+rVV10, PBEsol and the LDA: 11 values are off by a mean 17%, 27% and 15%, or with signs −14%, −27% and −9% (mark 15%). That misses.", "Undoped oxides' lattice constants at room temperature, in r²SCAN+rVV10, PBEsol and the LDA: 12 values are off by a mean 0.2%, 0.3% and 1.2%, or with signs −0.2%, −0.3% and −1.2% (mark 0.5%). That passes.", "Undoped oxides' optical permittivity, which for the first method is PBEsol's on its structure, in r²SCAN+rVV10, PBEsol and the LDA: 7 values are off by a mean 15%, 16% and 15%, or with signs 15%, 16% and 15% (mark 10%). That misses.", "Undoped oxides' gaps, mostly optical ones, in HSE06, the dielectric-dependent hybrid, r²SCAN+rVV10, PBEsol and the LDA: 18 values are off by a mean 8%, 6%, 29%, 42% and 40%, or with signs −2.6%, 3.0%, −29%, −42% and −40% (mark 10%); 11 changes are off by 38%, 20%, 38%, 48% and 43% of their mean size (mark 50%); the sign is right in 10, 11, 10, 9 and 10 of 11 (mark 80%). That passes.", "No superlattice has a check against measurements.", "Undoped rutile TiO₂ is much too soft here. Its permittivity in r²SCAN+rVV10 is about 270 along a and 440 along c, against a measured 90 and 167 at room temperature, and 115 and 251 at 4 K (Samara and Peercy). So it probably turns polar too readily with strain or dopants. In PBEsol even the stress-free crystal distorts, by its vibration at (½, ½, ¼), which the real one doesn't.", "A ferroelectric cell's permittivity is that of one frozen domain. So a dopant or strain that makes it more polar can lower it here, and yet raise it at room temperature, by bringing the Curie point nearer. No such permittivity has a check against measurements.", "A finer k-mesh moved a soft mode's force constant by up to 0.1 eV/Å² in rutile, anatase and SrTiO₃, which is about 3% of a permittivity of 100, and 30% of one of 1,000. Equivalent axes can differ by as much. Four cases were repeated whole on finer meshes, which moved their gaps by under 1%.", "In the first 63 repeats in Quantum ESPRESSO, with other potentials, PBEsol's 1/ε differed by a median 3%. Soft crystals differed more: KTaO₃'s permittivity was about 330 here and 2,500 there, and BaO's 109 and 75.", "The learned potential slightly favours polar forms. Of the first 135 cells that were searched again from another seed, two ended lower, by 1 and 4 meV per formula unit. "], "static_permittivity_normal_to_the_layers": {"r²SCAN+rVV10": 53.9, "PBEsol": 56.9, "LDA": 54.3}, "static_permittivity_along_a_b_c": {"r²SCAN+rVV10": [124, 124, 53.9], "PBEsol": [85.5, 85.5, 56.9], "LDA": [123, 123, 54.3]}, "mean_static_permittivity": {"r²SCAN+rVV10": 101, "PBEsol": 76.0, "LDA": 100}, "optical_permittivity_along_a_b_c": {"PBEsol on the r²SCAN+rVV10 structure": [5.87, 5.87, 6.59], "PBEsol": [5.74, 5.74, 6.53], "LDA": [5.93, 5.93, 6.64]}, "normal to the layers": {"static_permittivity's_numerical_range": {"r²SCAN+rVV10": [53.3, 54.6], "PBEsol": [56.2, 57.7], "LDA": [53.7, 54.9]}, "permittivity_between_fields_of_±1_MV_per_cm": {"r²SCAN+rVV10": 54.0, "PBEsol": 56.8, "LDA": 54.2}, "polarisation_gained_in_each_field_uC_per_cm2": {"r²SCAN+rVV10": [4.7, 4.7], "PBEsol": [4.94, 4.94], "LDA": [4.71, 4.71]}, "energy_stored_in_each_field_J_per_cm3": {"r²SCAN+rVV10": [2.35, 2.35], "PBEsol": [2.46, 2.46], "LDA": [2.34, 2.34]}}, "soft_mode_along_a_b_c_per_cm": {"r²SCAN+rVV10": [85, 85, 236], "PBEsol": [88, 88, 163], "LDA": [83, 83, 236]}, "its_share_of_the_ions'_permittivity": {"r²SCAN+rVV10": [0.3, 0.3, 0.89], "PBEsol": [0.12, 0.12, 0.1], "LDA": [0.16, 0.16, 0.92]}, "the_cell's_lowest_and_highest_optical_vibration_per_cm": {"PBEsol": [51, 801]}, "gap_eV": {"r²SCAN+rVV10": 2.75, "PBEsol": 2.43, "LDA": 2.37, "HSE06": 4.0, "dielectric-dependent hybrid": 3.92}, "dielectric-dependent_hybrid's_share_of_exact_exchange": 0.164, "space_group": {"r²SCAN+rVV10": "I-4", "PBEsol": "I-4", "LDA": "P-42_1m"}, "a_b_c_A": {"r²SCAN+rVV10": [4.705, 4.705, 3.088], "PBEsol": [4.717, 4.717, 3.08], "LDA": [4.674, 4.674, 3.06]}, "angles_deg": {"r²SCAN+rVV10": [90.0, 90.0, 90.0], "PBEsol": [90.0, 90.0, 90.0], "LDA": [90.0, 90.0, 90.0]}, "volume_per_formula_unit_A3": {"r²SCAN+rVV10": 34.18, "PBEsol": 34.27, "LDA": 33.42}, "mean_polar_shift_of_Ti_along_a_b_c_A": {"r²SCAN+rVV10": [0.0, 0.0, 0.0], "PBEsol": [0.0, 0.0, 0.0], "LDA": [0.0, 0.0, 0.0]}, "what_explains_them_in_r²SCAN+rVV10": {"by_element": {"Ti": {"mean_bond_A": 1.968, "shortest_bond_A": 1.923, "coordination": 5.9, "largest_shift_A": 0.06, "mean_PBEsol_born_charge_along_a_b_c_e": [6.22, 6.22, 6.45]}, "Hf": {"mean_bond_A": 2.071, "shortest_bond_A": 2.053, "coordination": 6.0, "largest_shift_A": 0.03, "mean_PBEsol_born_charge_along_a_b_c_e": [5.41, 5.41, 7.16]}, "O": {"largest_shift_A": 0.09, "mean_PBEsol_born_charge_along_a_b_c_e": [-2.91, -2.91, -3.4]}}, "framework's_bonds": {"ideal": 48, "lost": 0, "new": 0}, "valence_edge": {"over_the_mean_potential_at_the_oxygen_cores_eV": 122.51, "elements'_shares": {"O": 0.99}}, "conduction_edge": {"over_the_mean_potential_at_the_oxygen_cores_eV": 125.26, "elements'_shares": {"Ti": 0.94}}}, "changes": {"from": "rutile TiO₂, stress-free", "1000 over the mean static permittivity": {"r²SCAN+rVV10": 6.8, "PBEsol": 11.1, "LDA": 5.9, "methods_agree_on_the_sign": "yes"}, "the gap, in eV": {"r²SCAN+rVV10": 0.54, "PBEsol": 0.56, "LDA": 0.53, "HSE06": 0.6, "dielectric-dependent hybrid": 0.92, "methods_agree_on_the_sign": "yes"}}, "r²SCAN+rVV10_structure": {"cell_A": [[4.705, 4.705, 0.0], [4.705, -4.705, 0.0], [-4.705, 0.0, -6.175]], "fractional_positions": {"Ti": "0.3737 0.8837 0.7560; 0.8823 0.3724 0.7560; 0.9913 0.9927 0.9940; 0.5026 0.5013 0.9940", "Hf": "0.1254 0.6220 0.2462; 0.2530 0.2542 0.5038; 0.6208 0.1241 0.2462; 0.7509 0.7496 0.5038", "O": "0.3814 0.1816 0.7623; 0.3824 0.5811 0.7641; 0.0655 0.7560 0.5122; 0.4467 0.7561 0.5126; 0.1189 0.3092 0.2374; 0.1190 0.9283 0.2378; 0.1920 0.4926 0.9859; 0.8809 0.0807 0.7623; 0.8818 0.6830 0.7641; 0.5658 0.2565 0.5126; 0.9467 0.2562 0.5122; 0.6185 0.4283 0.2374; 0.2939 0.9932 0.9859; 0.6934 0.9941 0.9877; 0.6188 0.8095 0.2378; 0.7943 0.4936 0.9877"}}, "notes_on_the_results": {"doubts": ["The functionals end in different space groups, which adds to their differences."]}, "run_times": ["a search with the learned potential PET-MAD (24 atoms): 93 s on 16 vCPUs (AMD EPYC).", "PBEsol relaxation in VASP, 3 runs (24 atoms): 627 to 767 s each on 16 vCPUs (AMD EPYC).", "PBEsol forces on displaced atoms in VASP, 4 runs (24 atoms): 731 to 1,055 s each on 16 vCPUs (AMD EPYC).", "r²SCAN+rVV10 relaxation in VASP (24 atoms): 1,177 s on 16 vCPUs (Intel Xeon).", "PBEsol permittivity and Born charges by perturbation theory in VASP, 2 runs (24 atoms): 1,272 to 1,479 s each on 16 vCPUs (AMD EPYC).", "r²SCAN+rVV10 forces on displaced atoms in VASP, 7 runs (24 atoms): 417 to 852 s each on 16 vCPUs (AMD EPYC, Intel Xeon).", "r²SCAN+rVV10 relaxation under constant forces in VASP, 2 runs (24 atoms): 603 to 1,464 s each on 16 vCPUs (AMD EPYC).", "r²SCAN+rVV10 levels on a fine mesh in VASP (24 atoms): 583 s on 16 vCPUs (Intel Xeon).", "PBEsol relaxation under constant forces in VASP (24 atoms): 309 s on 16 vCPUs (AMD EPYC).", "PBEsol levels on a fine mesh in VASP, 2 runs (24 atoms): 215 to 336 s each on 16 vCPUs (AMD EPYC, Intel Xeon).", "LDA relaxation in VASP (24 atoms): 804 s on 16 vCPUs (AMD EPYC).", "LDA forces on displaced atoms in VASP, 2 runs (24 atoms): 377 to 534 s each on 16 vCPUs (AMD EPYC).", "LDA permittivity and Born charges by perturbation theory in VASP (24 atoms): 954 s on 16 vCPUs (AMD EPYC).", "LDA relaxation under constant forces in VASP (24 atoms): 293 s on 16 vCPUs (AMD EPYC).", "LDA levels on a fine mesh in VASP (24 atoms): 299 s on 16 vCPUs (AMD EPYC).", "HSE06 single point in VASP (24 atoms): 896 s on 32 vCPUs (AMD EPYC).", "dielectric-dependent hybrid single point in VASP (24 atoms): 758 s on 32 vCPUs (AMD EPYC)."]}